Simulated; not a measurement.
{"formula": "Zn2GeO4", "space_group": "R-3", "property": "relaxed structure and ground state", "method": {"name": "PBE", "program": "dft", "in_general": "The crystal is relaxed with density functional theory in a plane-wave PAW code, using PBE, a GGA functional, with spin. DFT starts from a learned potential's guess (PET-MAD or PET-OMat) where that lies near the starting structure, and from the starting structure too where the guess goes far. A few collinear magnetic orders are tried wherever a moment survives, and the relaxation keeps the starting symmetry unless such an order lowers it. All this is at 0 K, for perfectly ordered crystals, without zero-point energy, spin–orbit coupling, a Hubbard U or long-range dispersion forces."}, "structure": {"cell": {"a": 14.454, "c": 9.65}, "sites": [["Zn", "18f", 0.0189, 0.2106, 0.0841], ["Zn", "18f", 0.0231, 0.2142, 0.4172], ["Ge", "18f", 0.0176, 0.2128, 0.75], ["O", "18f", 0.0021, 0.3272, 0.7485], ["O", "18f", 0.0822, 0.2079, 0.9041], ["O", "18f", 0.0854, 0.2086, 0.5978], ["O", "18f", 0.1, 0.2145, 0.2494]], "relaxed_in": "PBE", "starting_structure": "a measured one from the Crystallography Open Database", "before_relaxation": {"space_group": "R-3", "cell": {"a": 14.27, "c": 9.581}, "sites": [["Zn", "18f", 0.021, 0.215, 0.083], ["Zn", "18f", 0.021, 0.215, 0.417], ["Ge", "18f", 0.021, 0.215, 0.75], ["O", "18f", 0.001, 0.329, 0.75], ["O", "18f", 0.091, 0.221, 0.904], ["O", "18f", 0.091, 0.222, 0.597], ["O", "18f", 0.109, 0.223, 0.25]]}}, "values": {"volume_Å3_per_atom": 13.86, "density_g_per_cm3": 4.58, "formation_energy_eV_per_atom": -1.549, "band_gap_eV": 1.98, "least_direct_gap_eV": 1.98, "magnetic_order": "none"}, "measured": ["Measured at an unlisted temperature: a = 14.270 Å and c = 9.581 Å (Soviet Physics Crystallography 15, 387, 1970; COD 9014631). The relaxed volume is 3.3% larger. In the measured cell, the relaxed fractional coordinates put every atom within 0.17 Å of its measured place."], "notes_on_the_results": {"notes": ["Relaxed Zn₂GeO₄: space group R-3, 42 atoms in the primitive cell, 13.86 Å³ per atom, 4.58 g/cm³", "Neighbours: Zn1 and Zn2 have 4 O at 1.96 to 2.01 Å [ZnO₄ tetrahedron, angles 104 to 117°]. Ge has 4 O (3 at 1.78 and 1 at 1.79 Å) [GeO₄ tetrahedron, angles 106 to 112°]. O1, O2, O3 and O4 have 1 Ge at 1.78 to 1.79 Å and 2 Zn at 1.96 to 2.01 Å. The shortest Zn–Ge distance is 3.21 Å and Zn–Zn 3.21 Å.", "DFT ends in this structure both from the starting structure and from a learned potential's guess.", "Formation energy: −1.549 eV per atom, from hcp Zn (space group P6_3/mmc), Ge (space group Fd-3m) and O₂ molecules.", "Magnetism: no moments survive from a start with parallel spins.", "Band gap (PBE): 1.98 eV, direct, at Γ."]}, "run_times": {"this_calculation": ["The learned potential PET-MAD, first guess at the structure, which DFT may not use (42 atoms): 16 s on 4 vCPUs (AMD EPYC).", "PBE single point, 3 runs (42 atoms): from 7 s to 11 s (both of those: 3×3×3 k-mesh, spin-polarised) on 16 vCPUs (AMD EPYC), summing to 26 s.", "PBE relaxation, 2 runs (42 atoms, 3×3×3 k-mesh): 7 s (6 steps) and 21 s (5 steps) on 16 vCPUs.", "PBE single point with band energies (42 atoms, 3×3×3 k-mesh, bands at 47 k-points): 22 s on 16 vCPUs (AMD EPYC).", "PBE single point with band energies (42 atoms, 3×3×3 k-mesh, bands at 3 k-points): 11 s on 4 vCPUs (AMD EPYC).", "Together these used 22 vCPU-minutes."]}}